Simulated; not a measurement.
{"formula": "PtSiSb", "space_group": "Pbca", "property": "point defect", "of": {"defect": "interstitial H"}, "method": {"name": "r²SCAN supercell at one k-point, searched from several starting structures in PBEsol, corrected for its size, and set against HSE06's band edges", "program": "VASP 6.6.1, with our DFT code for the band edges and the permittivity, and pydefect 0.10.1 for the correction", "known_error": "Hydrogen's levels were 0.07 eV from measured ones on average in eight semiconductors; formation energies were 0.5 eV off for Schottky and Frenkel pairs, nearly all in halides, and a like calculation of neutral oxygen vacancies was 0.8 eV off."}, "notes": ["Charges from +1 to −1 were calculated, in a supercell of 96 atoms whose images lie 12.8 Å apart. There, at one mean-value k-point, away from Γ, VASP relaxed 14 defect structures with PBEsol, and then, with r²SCAN, the best at each charge that the defect held. A relaxation stops, often at its first step in the second functional, once it is predicted to gain under 4 meV more in the first or 8 meV in the second, and that gain is counted. One that runs out of steps may have up to 50 meV left. The size correction (after Kumagai and Oba) uses a static permittivity of 27 to 30 by axis, from our DFT code's perturbation theory with r²SCAN. That functional gives this crystal a direct gap of only 0.39 eV, so the permittivity is a rough one, from a coarse k-mesh that avoids the points of high symmetry.", "This method can miss carriers that trap themselves on low-spin Co in its oxides, so it may miss one on Pt here, and a shallow level may in truth be deep.", "H₂ is taken as no richer than at 1000 K and 1 bar, and all else is at 0 K.", "Only its likeliest places were calculated, so a lower one may have been missed. Only the nearest neighbours are listed, so longer bonds may be left out."], "caution": "The crystal's structure or ground state is in some doubt; see the notes after the results.", "structure": {"cell": {"a": 6.358, "b": 6.375, "c": 11.552}, "sites": [["Pt", "8c", 0.0114, 0.1188, 0.1064], ["Si", "8c", 0.1449, 0.7344, 0.5739], ["Sb", "8c", 0.1161, 0.0066, 0.3271]], "relaxed_in": "r²SCAN", "starting_structure": "a measured one from the Crystallography Open Database"}, "values": {"host_band_gap_eV": 0.38, "stable_charges": [1, 0], "transition_levels": [{"charges": "+1/0", "above_valence_band_eV": 0.38, "below_conduction_band_eV": 0.01, "kind": "shallow donor"}], "formation_energy_with_fermi_level_at_valence_band_top_eV": {"+1": 1.46, "0": 1.83, "-1": 2.69}, "formation_energy_with_fermi_level_in_mid_gap_eV": 1.65, "growth_for_these_energies": {"favours_the_defect": "most", "chemical_potentials_from_elements_at_0_K_eV": {"H": -0.71}, "in_equilibrium_with": ["H₂ gas at 1000 K and 1 bar"]}}, "ground_state": {"method": "r²SCAN", "program": "our DFT code", "energy_above_hull_meV_per_atom": 0, "magnetic_order": "none"}, "notes_on_the_results": {"notes": ["Aligned by the mean electrostatic potential, HSE06's valence-band top lies 0.17 eV below r²SCAN's, and its conduction-band bottom level with r²SCAN's, whose gap is 0.21 eV with the supercell's settings. These values leave out spin–orbit coupling, which widens the ground state's gap by 0.02 eV. Unless it is said below, a deep level stays put while those edges move, so its depth changes by that edge's shift.", "The level (+1/0) is shallow: no deeper state of its electron was found by a search that began in PBEsol, and a hydrogen-like model with a calculated band mass of 0.51 free-electron masses binds it by under 0.01 eV. No negative state was found to be stable in the gap (though the crossing (+1/−1) lies only 0.24 eV inside the conduction band).", "At a charge of +1, it has 1 Pt at 1.63 Å and 1 Si at 1.78 Å.", "At a charge of −1 it or the atoms near it can rearrange, but the best such structure that was found misses being stable by 0.48 eV where it comes nearest: it has 1 Si at 1.82 Å and 1 Sb at 1.95 Å.", "The remaining notes are on the crystal's structure and ground state.", "The ground state's band edges weren't searched for again with spin–orbit coupling, so its gap with that may be too wide.", "Without spin–orbit coupling, a narrow gap in r²SCAN of a compound of Sb, Te, Hg or Tl can be too wide as well as too narrow."]}, "run_times": {"this_property": ["Our DFT code, r²SCAN single point (24 atoms, 18 k-points): 10 s on 4 vCPUs (AMD EPYC).", "Our DFT code, HSE06 single point with band energies, 3 runs (24 atoms, 54 k-points): from 5.7 min (bands at 14 k-points) to 9.5 min (bands at 15 k-points) on 32 vCPUs (AMD EPYC), summing to 22 min.", "Our DFT code, r²SCAN single point with band energies (24 atoms, 75 k-points, bands at 4 k-points): 38 s on 4 vCPUs (AMD EPYC).", "Our DFT code, r²SCAN DFPT permittivity and Born charges with their ground state (24 atoms, 18 k-points): 25 min on 4 vCPUs (AMD EPYC).", "Our DFT code, r²SCAN DFPT Γ-point phonons with their ground state (24 atoms, 18 k-points): 31 min on 16 vCPUs (AMD EPYC).", "pydefect, finite-size charge corrections, 14 runs: 2 to 3 s each on 4 vCPUs (AMD EPYC), summing to 30 s.", "Its runs, timed or not, include those on the perfect crystal, and any on an element, but not those behind its hull of competing phases."]}}